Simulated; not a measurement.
{"formula": "CuCoO3", "space_group": "R-3", "property": "lattice thermal conductivity", "of": {"temperature_K": 300}, "method": {"name": "the phonons' Boltzmann equation with three-phonon, four-phonon and isotope scattering but none by spins, and wave-like tunnelling between branches, on forces from r²SCAN+U", "program": "The DFT code, phono3py 4.13 and FourPhonon 1.3, with our own scripts for the force constants", "known_error": "In our test of r²SCAN near 300 K on 44 crystals that are bonded in three dimensions, it lay typically 13% above single crystals' measured values and 50% above polycrystals', and one in ten was off by a factor of 2. None of those was a metal or a magnet, or held hydrogen."}, "notes": ["The conductivity is a mean over directions, for the perfect lattice as it is at 0 K, whether or not that survives to this temperature.", "The force constants were fitted to the forces in 70 randomly displaced supercells, with Born charges found by perturbation theory with PBEsol+U, on the crystal as relaxed in that, with a U of 3.32 eV on Co and 7 eV on Cu.", "The strongest bonds set the cubic forces' share, which says little of a loosely held atom.", "The carriers' medians are weighted by the heat that each mode carries, and that of the free path needn't be the product of the other two. These medians follow whichever modes still carry the heat, so more scattering can raise them.", "Branches are counted from the lowest at each wavevector.", "The phonons' mesh has 1,089 wavevectors, and a listed mode's share of the heat is that of all its equivalent wavevectors together. The modes nearest Γ also stand for the longer waves that the mesh misses, so their shares, and those of the lowest frequencies, depend on the mesh.", "The grains' walls are taken to scatter every phonon. The values by axis within one grain include tunnelling.", "The crystal is taken as perfectly ordered, and any mixing of its elements on one kind of site, as in a solid solution, would usually lower the conductivity, and greatly if their masses differ widely.", "The heat capacity and the diffusivity too are the vibrations' alone.", "Wavevectors q are in the reciprocal axes of the conventional cell.", "The remaining notes are on the crystal's structure and ground state.", "r²SCAN binds monovalent Cu in oxides too weakly against divalent Cu and the metal, by about 0.1 eV for each Cu atom in our test against measurement. So it makes Cu₂O unstable against CuO and Cu, though the real one is stable.", "r²SCAN+U can choose the wrong magnetic order, or give one to a crystal that really has none."], "caution": "The crystal's structure or ground state is in some doubt; see the notes after the results.", "values": {"conductivity_W_per_m_K": 37, "conductivity_by_axis_W_per_m_K": {"a": 36, "b": 36, "c": 39}, "isotopically_pure_conductivity_W_per_m_K": 37, "conductivity_in_100_nm_grains_W_per_m_K": 17, "conductivity_by_axis_within_one_100_nm_grain_W_per_m_K": {"a": 17, "b": 17, "c": 18}, "frequency_below_which_heat_is_carried_in_100_nm_grains_cm-1": {"50%": 142, "90%": 267}, "percent_of_heat_by_the_lowest_three_branches_in_100_nm_grains": 76, "lattice_thermal_diffusivity_mm2_per_s": 11, "isochoric_heat_capacity_MJ_per_m3_K": 3.29, "heat_carriers": {"median_free_path_nm": 120, "median_speed_km_per_s": 4.1, "median_lifetime_ps": 25, "percent_of_heat_capacity_that_carries_half_the_heat": 1.0}, "frequency_below_which_heat_is_carried_cm-1": {"50%": 101, "90%": 209}, "percent_of_heat_by_frequency_cm-1": {"0 to 50": 15, "50 to 100": 34, "100 to 150": 26, "150 to 200": 14, "200 to 250": 4, "250 to 300": 4, "over 300": 3}, "percent_of_heat_by_branch": {"1": 39, "2": 19, "3": 30, "4": 2, "5": 1, "6": 2, "7 to 30": 7}, "modes_that_carry_the_most_heat": [{"branch": 3, "at": "q = (1/11, 0, 0)", "equivalent_wavevectors": 6, "frequency_cm-1": 57, "speed_km_per_s": 7.8, "lifetime_ps": 100, "percent_of_heat": 7.1}, {"branch": 3, "at": "q = (0, 0, 1/3)", "equivalent_wavevectors": 2, "frequency_cm-1": 61, "speed_km_per_s": 7.2, "lifetime_ps": 170, "percent_of_heat": 4.4}, {"branch": 1, "at": "q = (1/11, 0, 1/3)", "equivalent_wavevectors": 6, "frequency_cm-1": 45, "speed_km_per_s": 4.1, "lifetime_ps": 220, "percent_of_heat": 4.1}, {"branch": 1, "at": "q = (1/11, 0, 0)", "equivalent_wavevectors": 6, "frequency_cm-1": 32, "speed_km_per_s": 4.4, "lifetime_ps": 180, "percent_of_heat": 4.0}, {"branch": 1, "at": "q = (0, 1/11, 1/3)", "equivalent_wavevectors": 6, "frequency_cm-1": 45, "speed_km_per_s": 4.1, "lifetime_ps": 170, "percent_of_heat": 3.2}, {"branch": 3, "at": "q = (1/11, 1/11, 0)", "equivalent_wavevectors": 6, "frequency_cm-1": 98, "speed_km_per_s": 7.6, "lifetime_ps": 37, "percent_of_heat": 1.9}, {"branch": 3, "at": "q = (1/11, 0, 1/3)", "equivalent_wavevectors": 6, "frequency_cm-1": 86, "speed_km_per_s": 7.5, "lifetime_ps": 29, "percent_of_heat": 1.8}, {"branch": 2, "at": "q = (1/11, 0, 0)", "equivalent_wavevectors": 6, "frequency_cm-1": 33, "speed_km_per_s": 4.6, "lifetime_ps": 69, "percent_of_heat": 1.7}], "heat_capacity_weighted_anharmonic_linewidth_percent_of_frequency": 0.57, "cubic_forces_at_classical_thermal_displacements_percent_of_harmonic": 13, "four_phonon_percent_of_heat_carrying_phonons_scattering": 2, "tunnelling_percent_of_conductivity": 0}, "structure": {"cell": {"a": 4.849, "c": 13.229}, "sites": [["Cu", "6c", 0, 0, 0.1468], ["Co", "6c", 0, 0, 0.3441], ["O", "18f", 0.0096, 0.3091, 0.253]], "relaxed_in": "r²SCAN+U (U = 2.3 eV on Co)", "starting_structure": "a calculated one from the Alexandria database"}, "ground_state": {"method": "r²SCAN+U", "program": "dft", "energy_above_hull_meV_per_atom": 40, "magnetic_order": "antiferromagnetic"}, "notes_on_the_results": {"notes": ["The forces are those of the antiferromagnetic state that was calculated, at 0 K. Its spins then have less symmetry than the crystal, so the fit averages the force constants over their domains, and misses the harmonic forces by 0.9%. Heat that the spins carry is left out, and so is their scattering of phonons. That scattering would lower the lattice's part, above all where the spins are disordered. In our test at 300 K, MnF₂, MnO and MnTe, and NiO and Fe₂O₃ with a U, came out at 0.7 to 1.4 times their measured conductivities, but Cr₂O₃ at 3.4 times.", "The conductivity would be 2% higher without four-phonon scattering, and 1% lower in the relaxation-time approximation.", "Our own correction for the longest sound waves, which phono3py's mesh samples poorly, gives 13% of the conductivity.", "By the fitted force constants, the lowest optical mode at Γ is 204 cm⁻¹, moving the atoms mostly along c, with 87% of its kinetic energy on Cu and 10% on Co; and the lowest mode of the waves that double the cell, at q = (0, 1/2, 1), is 150 cm⁻¹, with 47% of its kinetic energy on Cu, 30% on Co and 24% on O. A mode can be low because its atoms are heavy, so these shares needn't show which atom is held most loosely.", "A separate calculation of its harmonic spectrum, by frozen waves, found no imaginary mode at its own wavevectors.", "The remaining notes are on the crystal's structure and ground state.", "The crystal's relaxation began in space group C2/m with 10 atoms in the primitive cell, and didn't keep that symmetry, though it ended within 0.03 Å of some that it had lacked.", "One compound that might be among its lowest competing phases, Cu₅Co₁₉O₃₂ (structure by analogy, space group R3m, with 56 atoms in its primitive cell), went uncalculated, so the energy above the hull may be too low.", "The crystal has moments on Cu, which has no U, and in our tests on such compounds the gap in r²SCAN+U was typically a third of HSE06's."]}, "run_times": {"this_property": ["Drawing of randomly displaced supercells: 3 s on 4 vCPUs (AMD EPYC).", "r²SCAN+U single point, 74 runs (spin-polarised): from 44 s (60 atoms, 12 k-points) to 14 min (100 atoms, 3×3×3 k-mesh) on 16 vCPUs (Intel Xeon), summing to 2.4 h.", "PBEsol+U single point, 7 runs (20 atoms, spin-polarised): from 31 s to 66 s (both of those: 32 k-points, light settings) on 4 vCPUs (Intel Xeon), summing to 5.7 min.", "PBEsol+U single point, 3 runs (spin-polarised): from 28 s (10 atoms, 448 k-points) to 74 s (20 atoms, 256 k-points) on 16 vCPUs (Intel Xeon), summing to 2.7 min.", "PBEsol+U relaxation (20 atoms, 96 k-points, spin-polarised, 6 steps): 55 s on 16 vCPUs (Intel Xeon).", "PBEsol+U search for the lowest filling of the orbitals (20 atoms, 18 k-points, spin-polarised, light settings): 8.2 min on 4 vCPUs (Intel Xeon).", "PBEsol+U single point with band energies, 3 runs (10 atoms, 448 k-points, spin-polarised): from 26 s (bands at 30 k-points) to 53 s (bands at 655 k-points) on 16 vCPUs (Intel Xeon), summing to 1.9 min.", "PBEsol+U DFPT permittivity and Born charges with their ground state (10 atoms, 448 k-points, further k-points of its own for the field's response, spin-polarised): 6.5 min on 16 vCPUs (Intel Xeon).", "phono3py and FourPhonon, phonon Boltzmann transport with three-phonon scattering and randomly sampled four-phonon processes, after a fit of force constants to given forces (10 atoms, 1,089 three-phonon q-points): 3.1 min on 16 vCPUs (AMD EPYC).", "Together these used 44 vCPU-hours."]}}